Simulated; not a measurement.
{"formula": "MnPd6Zn", "space_group": "P4/mmm", "property": "plasma frequency and Fermi velocity", "method": {"name": "r²SCAN", "program": "The DFT code and BoltzTraP2 26.3.1", "known_error": "In our tests on 28 metals, its plasma frequencies missed the measured ones by 13% in the median and were mostly too high, most of all in the magnets Fe and FeSn, at 1.7 and 2.6 times the measured."}, "notes": ["BoltzTraP2 interpolated the bands from 10404 irreducible k-points. The sums over the Fermi surface are at 300 K, without spin–orbit coupling. The plasma frequency is Drude's, unscreened. All electrons are taken to have one mean free path λ, which isn't calculated. Correlations that make electrons heavier are left out.", "These are the figures of the magnetic order that is given, and can change much with that order.", "The remaining notes are on the crystal's structure and ground state.", "r²SCAN can give a metal moments that are too large, or that the real one lacks, and can choose the wrong order."], "values": {"plasma_frequency_eV": 3.98, "rms_fermi_velocity_1e5_m_per_s": 3.2, "resistivity_times_mean_free_path_1e-16_ohm_m2": 12.2, "lowest_plasma_frequency_eV": 3.57, "highest_plasma_frequency_eV": 4.17, "resistivity_times_mean_free_path_along_best_axis_1e-16_ohm_m2": 11.1, "resistivity_times_mean_free_path_along_worst_axis_1e-16_ohm_m2": 15.0}, "structure": {"cell": {"a": 3.891, "c": 7.749}, "sites": [["Mn", "1a", 0, 0, 0], ["Pd", "1c", 0.5, 0.5, 0], ["Pd", "1d", 0.5, 0.5, 0.5], ["Pd", "4i", 0, 0.5, 0.2516], ["Zn", "1b", 0, 0, 0.5]], "relaxed_in": "r²SCAN", "starting_structure": "a calculated one from the Alexandria database"}, "ground_state": {"method": "r²SCAN", "program": "dft", "energy_above_hull_meV_per_atom": 24, "magnetic_order": "antiferromagnetic"}, "notes_on_the_results": {"notes": ["The plasma frequency is 4.17 eV in the ab plane and 3.57 along c, with a root mean square of 3.98. On their own k-mesh, these sums have 0.87 states per eV and atom at the Fermi level.", "The resistivity times λ is 11.1 × 10⁻¹⁶ Ω m² in the ab plane and 15.0 along c, with a harmonic mean of 12.2."]}, "run_times": {"this_property": ["r²SCAN single point with band energies, 70 runs (16 atoms, 392 k-points, spin-polarised): from 26 s (bands at 44 k-points) to 1.7 min (bands at 297 k-points) on 16 vCPUs, summing to 78 min.", "BoltzTraP2, band interpolation and Boltzmann transport, 5 runs (16 atoms, 24 bands): from 8 s (44 irreducible k-points) to 32 s (1,467 irreducible k-points) on 4 vCPUs (AMD EPYC), summing to 74 s.", "BoltzTraP2, band interpolation and Boltzmann transport, 2 runs (16 atoms, 24 bands): 72 s (3,876 irreducible k-points) and 12 min (10,404 irreducible k-points) on 32 vCPUs.", "Together these used 28 vCPU-hours."]}}